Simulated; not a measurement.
{"formula": "Mg2Al2Te2S3", "space_group": "P-3m1", "property": "Seebeck coefficient against doping and temperature", "of": {"carriers": "holes"}, "method": {"name": "Boltzmann equation at a constant relaxation time, on r²SCAN's bands with spin–orbit coupling and without rVV10", "program": "The DFT code and BoltzTraP2 26.3.1", "known_error": "In our only tests with gaps over 1 eV in r²SCAN, on three oxides and TiCoSb, whose gaps reach 2.2 eV, it fell short of all 14 measured coefficients, typically by a third. Our checks add no k-points between the lines that a note describes, so a value can occasionally be off by several times what they show, above all where many bands cross near an edge, as in a supercell."}, "notes": ["Each mass is that of one parabolic band with as many holes and the same conductivity or Seebeck coefficient.", "While one sign of carrier conducts, the coefficient depends on how the relaxation time changes with energy, and not on its length. The second set of values has scattering in proportion to the density of states, which in doped crystals missed measurements by more, nearly always falling short, and sometimes had the wrong sign.", "The highest power factor is sought among the dopings of 10¹⁷ to 10²¹ per cm³ that give the coefficient the carriers' own sign, and leave the Fermi level within 0.5 eV of the gap.", "Doping only moves the Fermi level in the static crystal's bands, which is crude at 10²¹ per cm³. Phonon drag and polarons are left out, and whether the crystal can be so doped or so heated isn't calculated.", "The remaining notes are on the crystal's structure and ground state.", "The gap in r²SCAN+rVV10 is typically 20 to 30% too narrow, by our tests.", "With spin–orbit coupling a gap in r²SCAN+rVV10 is usually too narrow, so it needn't be nearer the real one than the gap without."], "caution": "Some of these results are doubtful; see the notes after them.", "structure": {"cell": {"a": 3.939, "c": 16.065}, "sites": [["Mg", "2d", "1/3", "2/3", 0.0915], ["Al", "2d", "1/3", "2/3", 0.6945], ["Te", "2d", "1/3", "2/3", 0.3868], ["S", "1a", 0, 0, 0], ["S", "2d", "1/3", "2/3", 0.8296]], "relaxed_in": "r²SCAN+rVV10", "starting_structure": "a calculated one, made by putting other elements into a structure from the Materials Project or the Crystallography Open Database and relaxing it with the learned potential PET-OMat"}, "values": {"net_doping_per_cm3": [1e+18, 1e+19, 1e+20, 1e+21], "seebeck_coefficient_microvolt_per_K": {"300 K": [415, 221, 77, 20], "600 K": [506, 310, 135, 42], "900 K": [564, 368, 183, 72]}, "seebeck_coefficient_with_scattering_by_density_of_states_microvolt_per_K": {"300 K": [380, 184, 27, -18], "600 K": [450, 253, 75, -27], "900 K": [500, 303, 116, -20]}, "seebeck_coefficient_by_axis_microvolt_per_K": {"a": {"300 K": [415, 221, 77, 18], "600 K": [505, 310, 134, 40], "900 K": [563, 366, 182, 68]}, "c": {"300 K": [334, 148, 110, 71], "600 K": [559, 378, 278, 118], "900 K": [740, 546, 371, 170]}}, "conductivity_over_relaxation_time_1e18_per_ohm_m_s": {"300 K": [0.071, 0.69, 5.4, 22], "600 K": [0.057, 0.56, 4.7, 21], "900 K": [0.046, 0.45, 4.0, 20]}, "conductivity_over_relaxation_time_by_axis_1e18_per_ohm_m_s": {"a": {"300 K": [0.11, 1.0, 8.1, 32], "600 K": [0.085, 0.84, 7.1, 31], "900 K": [0.068, 0.67, 5.9, 29]}, "c": {"300 K": [0.00079, 0.006, 0.032, 2.2], "600 K": [0.0005, 0.0048, 0.048, 2.0], "900 K": [0.00071, 0.0071, 0.082, 1.8]}}, "fermi_level_below_the_valence_band_top_eV": {"300 K": [-0.07, 0.0, 0.12, 0.42], "600 K": [-0.19, -0.06, 0.09, 0.4], "900 K": [-0.34, -0.16, 0.05, 0.36]}, "conductivity_mass_in_electron_masses": {"300 K": [0.4, 0.41, 0.52, 1.3], "600 K": [0.49, 0.5, 0.59, 1.3], "900 K": [0.62, 0.63, 0.71, 1.4]}, "seebeck_mass_in_electron_masses": {"300 K": [0.54, 0.53, 0.57, 0.67], "600 K": [0.55, 0.55, 0.56, 0.71], "900 K": [0.58, 0.58, 0.59, 0.82]}, "highest_power_factor_over_relaxation_time_1e10_W_per_m_K2_s": {"300 K": 3.7, "600 K": 8.8, "900 K": 13}, "doping_at_that_power_factor_per_cm3": {"300 K": 2e+19, "600 K": 7e+19, "900 K": 1e+20}, "seebeck_coefficient_at_that_power_factor_microvolt_per_K": {"300 K": 153, "600 K": 158, "900 K": 164}, "gap_of_these_bands_eV": 2.38}, "ground_state": {"method": "r²SCAN+rVV10", "program": "dft", "energy_above_hull_meV_per_atom": 34, "magnetic_order": "none"}, "notes_on_the_results": {"notes": ["The bands have a gap of 2.38 eV, against a gap of 2.63 eV without spin–orbit coupling.", "The sums count the calculated bands' states within 1.2 eV of the band edges, with BoltzTraP2's limit on the Fermi function's argument (fd._FD_XMAX) set to 60. For the second set, our script finds the mean squared velocity at each energy in bins of 0.005 meV, on up to eight randomly shifted k-meshes.", "BoltzTraP2 interpolated the bands from 1,462 k-points that symmetry leaves distinct, and misses further points near the edges by about 1 meV. The crystal's lattice planes lie up to 16.1 Å apart, so each k-point near a band edge was put on a line of 16 across the zone, at right angles to those planes. As a check, the sums were repeated with lines of half as many, and with a Fourier series that is smoother from one line to the next, each time with other random shifts. That changes the given tables of Seebeck coefficients and conductivities by 3% or less, with a coefficient's size taken as at least 86 μV/K and at most 500.", "The values without an axis are for grains of all orientations side by side. It can conduct under 5% as well along c as it does at best, so the coefficient there is of little use."]}, "run_times": {"this_property": ["r²SCAN single point, 2 runs (9 atoms): 9 s (72 k-points) and 11 s (225 k-points) on 4 vCPUs (Intel Xeon Platinum 8488C).", "r²SCAN single point with band energies, 2 runs (9 atoms, 72 k-points): 5 s (bands at 9 k-points) and 6 s (bands at 56 k-points) on 4 vCPUs (AMD EPYC 9R45).", "r²SCAN+SOC single point with band energies, 3 runs (9 atoms, 72 k-points): from 6 s (bands at 27 k-points) to 16 s (bands at 148 k-points) on 16 vCPUs (AMD EPYC), summing to 36 s.", "r²SCAN+SOC single point with band energies, 5 runs (9 atoms, 72 k-points): from 18 s (bands at 246 k-points) to 56 s (bands at 247 k-points) on 16 vCPUs, summing to 3.1 min.", "BoltzTraP2, band interpolation and Boltzmann transport, 3 runs (9 atoms, 13 bands): from 17 s (738 irreducible k-points) to 46 s (1,462 irreducible k-points) on 4 vCPUs (Intel Xeon), summing to 1.7 min.", "Together these used 68 vCPU-minutes."]}}